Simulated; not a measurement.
{"title": "The residual resistivity of HfN (rock salt) with Si on sites of Hf, 12.0 for each 100 of all its sites, which is 24% of its Hf sites", "composition, at.%": {"Hf": 38.0, "N": 50.0, "Si": 12.0}, "the perfect crystal": "HfN (rock salt), Fm-3m (225)", "series": ["The residual resistivity of HfN (rock salt) with Si on sites of Hf", "The residual resistivity of HfN (rock salt) with defects, about 12 for each 100 of all the crystal's sites", "The residual resistivity of nitrides with Si on sites of the other element, about 12 for each 100 of all the crystal's sites"], "method": "The Kubo–Greenwood formula, summed by our own script on the levels and velocities of plane-wave PAW DFT in VASP 6.6.1, in r²SCAN, PBEsol and LDA, all on structures that PBEsol relaxed at 520 eV on 2×2×2 k-points. Each method has one self-consistent run on each cell, on 8 other inequivalent k-points, at 400 eV, with a Gaussian smearing of 0.1 eV and the PBE PAW datasets N, Si and Hf_pv. The runs have no spin, and no moments were tried. A periodic cell conducts perfectly by itself, so each one's conductivity, as a mean over directions, was summed with an added scattering rate η of 0.1 to 0.5 eV (a Lorentzian's half width), and fitted to 1/(ρ + aη) + cη. The result is the cells' mean ρ, and the extrapolation is our own. The atoms are at rest, so it leaves out phonons, as well as grain boundaries, surfaces, spin–orbit coupling and localisation beyond the cell.", "structures found by": "Three supercells of different shapes each had 104 Hf and 104 N sites. In each, 25 random Hf atoms were replaced by Si. Each cell was shaken and relaxed on the learned potential PET-MAD, and PBEsol then relaxed its atoms and its cell. The disorder is frozen in, and wasn't annealed. We didn't calculate whether the crystal would hold so much, or would hold it in this form, so a real film may instead have other defects, clusters or a second phase.", "our tests": "We compared about 680 of our results with about 3 defects for each 100 sites, in PBEsol, with the dilute limit by another method and program, which they needn't match exactly. In hosts with ample carriers, about 530 defects with no spin gave a median of 0.99 times that limit, with four fifths between 0.78 and 1.22 times, and all between 0.3 and 2.5. Another 70 weak scatterers, whose limit is under 5 µΩ·cm, gave 0.8 to 2.3 times, and 34 that were run with spin 0.2 to 1.9. In semimetals and other hosts with few carriers, 46 gave 0.1 to 3.3 times. That leaves out the cases that we call unresolved and ten whose guests lay in another place, and no larger amount was compared. The functionals share these errors, so their spread is no bound on them.", "lab check": "This method narrowly passed its lab check on crystals. r²SCAN (or PBEsol, for three with moments) was off by a factor of 1.32 on average, where our limit for passing is 1.35, against the measured residual resistivities of 21 crystals with 2 to 26% of vacancies or solutes. It gave 0.6 to 1.3 times the measured value, but 3.5 times for one nitride whose perfect crystal is unstable. It put in the right order all ten pairs that differ only in amount, and whose measured values differ by over 20%. None had interstitials or exchanged atoms, and none was of NiAl, TiN, Ru, Mo, Rh or Ir.", "doubts": ["Some of these results are doubtful; see the notes after them."], "results": {"r²SCAN": {"the residual resistivity, in µΩ·cm": 180, "the same from each cell alone, µΩ·cm": [146, 199, 195], "the same from η of 0.2 to 0.6 eV, µΩ·cm": 180, "the same for the perfect crystal, which should give zero, µΩ·cm": 0.1, "states at the Fermi level, per eV and atom": 0.24, "the perfect crystal's states there": 0.28}, "PBEsol": {"the residual resistivity, in µΩ·cm": 168, "the same from each cell alone, µΩ·cm": [137, 183, 184], "the same from η of 0.2 to 0.6 eV, µΩ·cm": 167, "the same for the perfect crystal, which should give zero, µΩ·cm": 0.1, "states at the Fermi level, per eV and atom": 0.26, "the perfect crystal's states there": 0.29}, "LDA": {"the residual resistivity, in µΩ·cm": 167, "the same from each cell alone, µΩ·cm": [137, 182, 183], "the same from η of 0.2 to 0.6 eV, µΩ·cm": 167, "the same for the perfect crystal, which should give zero, µΩ·cm": 0.1, "states at the Fermi level, per eV and atom": 0.26, "the perfect crystal's states there": 0.29}}, "the methods' range, as % of their mean": 8, "the resistivity over the number of defects for each 100 of all the sites, µΩ·cm": {"r²SCAN": 15, "PBEsol": 14, "LDA": 14}, "each element's rough share of the states at the Fermi level within the atoms' spheres, in r²SCAN, %": {"Hf": 78, "N": 17, "Si": 5}, "the relaxed cells, in PBEsol": {"density, g/cm³": 11.7, "the perfect crystal's density, g/cm³": 14.1, "swelling over the perfect crystal with as many sites, % by volume (unsure by 0.5 points or more)": -2.3, "the largest principal strain of any cell against the perfect crystal, at equal volumes, % (unsure by up to 2 points)": 0.9, "rms move of the atoms from their sites, Å": 0.34, "shortest and typical distance from an atom of the first element to the nearest of the second, Å": {"Si–Si": [2.29, 2.83], "Si–Hf": [2.58, 2.88], "Si–N": [1.67, 1.79], "Hf–Hf": [2.88, 3.04], "Hf–N": [2.0, 2.19], "N–N": [2.43, 2.74]}}, "the first cell": {"vectors, Å": [[6.682, -8.925, 6.617], [-11.067, -6.617, 0.033], [4.512, -6.703, -11.098]], "atoms, Å": [["N", -2.26, -17.48, -4.5], ["N", -2.17, -8.85, -8.81], ["N", 6.87, -15.53, -3.14], ["N", 8.9, -13.37, -3.09], ["N", 0.07, -17.84, -2.22], ["N", 2.14, -10.97, -6.61], ["N", 4.23, -8.95, -6.67], ["N", -4.33, -13.14, -6.6], ["N", -0.07, -15.59, -4.39], ["N", 2.32, -13.35, -4.11], ["N", 4.42, -11.22, -4.44], ["N", -4.19, -15.68, -4.38], ["N", 2.36, -15.36, -2.03], ["N", 4.31, -13.27, -2.29], ["N", 6.69, -11.04, -2.5], ["N", -2.15, -15.62, -2.39], ["N", -4.37, -8.44, -6.63], ["N", 4.31, -15.47, 0.06], ["N", 6.26, -13.35, 0.08], ["N", -2.16, -17.82, 0.02], ["N", -2.4, -11.05, -6.52], ["N", 0.23, -9.09, -6.68], ["N", 2.25, -7.05, -6.65], ["N", -6.13, -11.06, -6.57], ["N", -2.18, -13.69, -4.39], ["N", -0.14, -11.06, -4.74], ["N", 2.29, -8.92, -4.74], ["N", 4.05, -6.72, -4.48], ["N", -4.14, -11.12, -4.62], ["N", 0.37, -13.37, -1.97], ["N", 2.26, -11.27, -2.19], ["N", 4.46, -8.86, -2.21], ["N", -4.35, -13.3, -2.2], ["N", -0.02, -15.56, -0.06], ["N", 2.8, -13.22, -0.31], ["N", 4.5, -11.22, -0.05], ["N", -4.39, -15.59, 0.01], ["N", -4.07, -6.68, -4.35], ["N", 4.33, -13.41, 2.22], ["N", 6.65, -11.19, 2.09], ["N", -2.13, -15.6, 2.2], ["N", -2.16, -9.1, -4.49], ["N", -0.72, -6.65, -4.41], ["N", 2.23, -4.44, -4.41], ["N", -6.58, -8.93, -4.26], ["N", -2.11, -11.17, -2.73], ["N", 0.0, -8.89, -2.19], ["N", 2.24, -6.6, -2.05], ["N", -6.56, -11.0, -1.96], ["N", -1.79, -13.38, 0.0], ["N", -0.02, -11.03, -0.06], ["N", 2.24, -8.9, 0.02], ["N", 4.49, -6.44, -0.01], ["N", -4.54, -11.07, 0.0], ["N", 0.02, -13.4, 2.61], ["N", 2.21, -11.25, 2.44], ["N", 4.48, -8.96, 2.2], ["N", -4.42, -13.31, 2.23], ["N", -6.6, -6.37, -2.04], ["N", 2.16, -13.29, 4.45], ["N", 4.84, -11.2, 4.42], ["N", 6.68, -9.09, 4.43], ["N", -4.68, -8.87, -2.19], ["N", -2.23, -6.67, -2.08], ["N", -0.02, -4.48, -2.17], ["N", -8.12, -8.84, -2.1], ["N", -2.19, -8.87, 0.05], ["N", 0.02, -6.63, 0.04], ["N", 2.28, -4.01, 0.0], ["N", -6.55, -9.06, 0.1], ["N", -2.2, -11.12, 2.22], ["N", 0.0, -8.95, 2.23], ["N", 2.28, -5.82, 2.26], ["N", -6.63, -11.04, 1.74], ["N", -1.97, -13.37, 4.48], ["N", 0.12, -11.45, 4.44], ["N", 2.25, -8.79, 4.71], ["N", 4.52, -6.82, 4.7], ["N", 0.14, -17.82, -6.6], ["N", -6.66, -4.63, -0.13], ["N", 2.22, -11.08, 6.16], ["N", 9.21, -15.61, -4.52], ["N", 0.03, -20.05, -4.46], ["N", -4.64, -6.63, 0.05], ["N", -2.21, -4.43, 0.02], ["N", 0.0, -2.24, -0.11], ["N", -8.5, -7.08, 0.0], ["N", -4.41, -8.89, 2.26], ["N", -2.16, -6.63, 2.34], ["N", 4.44, -11.12, -8.83], ["N", -4.27, -15.86, -8.78], ["N", 2.35, -15.6, -6.59], ["N", 4.55, -13.34, -6.27], ["N", 6.73, -11.06, -6.17], ["N", -2.17, -15.59, -6.28], ["N", 2.29, -17.85, -4.43], ["N", 4.65, -15.71, -4.53], ["N", 6.53, -12.99, -4.31], ["N", -2.11, -13.34, -9.18], ["N", 0.05, -11.1, -8.51], ["N", 2.29, -8.92, -8.66], ["N", 4.52, -6.74, -8.89], ["N", -4.35, -11.1, -8.53], ["N", 0.07, -13.03, -6.58], ["Si", 6.43, -16.02, -4.76], ["Si", 9.37, -13.84, -4.69], ["Si", -2.47, -17.45, -6.41], ["Si", 4.72, -13.01, -4.4], ["Si", 6.92, -11.11, -4.33], ["Si", 7.15, -13.74, -2.73], ["Si", 0.28, -11.05, -6.62], ["Si", 2.24, -8.96, -6.73], ["Si", -2.22, -15.56, -4.36], ["Si", 2.4, -13.31, -2.19], ["Si", 2.49, -15.52, -0.21], ["Si", 4.58, -13.09, -0.45], ["Si", -4.29, -11.34, -6.56], ["Si", -2.13, -10.9, -4.61], ["Si", 2.21, -7.04, -4.81], ["Si", 0.06, -13.68, -0.13], ["Si", -2.38, -6.21, -4.77], ["Si", -0.07, -13.45, 4.43], ["Si", 1.92, -11.54, 4.31], ["Si", -6.43, -9.24, -2.46], ["Si", 0.0, -2.13, -1.99], ["Si", -6.35, -11.08, -0.05], ["Si", 2.64, -4.19, 1.75], ["Si", -8.22, -8.86, -0.31], ["Si", -6.57, -6.46, -0.02], ["Hf", 6.79, -13.28, -6.68], ["Hf", 2.31, -20.07, -4.4], ["Hf", 4.47, -17.97, -4.38], ["Hf", 0.06, -13.35, -8.78], ["Hf", 2.23, -11.11, -8.89], ["Hf", 4.56, -8.96, -8.85], ["Hf", 0.12, -15.57, -6.58], ["Hf", 2.28, -13.38, -6.56], ["Hf", 4.54, -11.11, -6.65], ["Hf", 0.12, -17.8, -4.44], ["Hf", 2.34, -15.59, -4.4], ["Hf", 0.08, -20.06, -2.17], ["Hf", 2.31, -17.81, -2.2], ["Hf", 4.64, -15.57, -2.34], ["Hf", -4.3, -13.39, -8.83], ["Hf", -2.14, -11.09, -8.8], ["Hf", 0.05, -8.84, -8.88], ["Hf", 2.32, -6.72, -8.91], ["Hf", -4.42, -15.45, -6.57], ["Hf", -2.13, -13.38, -6.59], ["Hf", 4.48, -6.71, -6.7], ["Hf", 0.06, -13.37, -4.41], ["Hf", 2.18, -11.13, -4.36], ["Hf", 4.48, -8.89, -4.45], ["Hf", -2.15, -17.88, -2.19], ["Hf", 0.08, -15.62, -2.23], ["Hf", 4.46, -10.99, -2.28], ["Hf", 0.06, -17.81, 0.0], ["Hf", 6.72, -11.2, -0.12], ["Hf", -2.15, -8.8, -6.69], ["Hf", -0.03, -6.64, -6.56], ["Hf", 1.96, -4.54, -6.67], ["Hf", -4.36, -13.36, -4.4], ["Hf", 0.0, -8.78, -4.45], ["Hf", -4.39, -15.47, -2.2], ["Hf", -2.15, -13.32, -2.21], ["Hf", 0.04, -11.08, -2.22], ["Hf", 2.23, -8.84, -2.2], ["Hf", 4.44, -6.71, -2.26], ["Hf", -2.21, -15.6, 0.02], ["Hf", 2.2, -11.11, -0.04], ["Hf", 4.48, -8.9, 0.01], ["Hf", -2.19, -17.8, 2.19], ["Hf", 0.07, -15.6, 2.2], ["Hf", 2.07, -13.45, 1.82], ["Hf", 4.47, -11.18, 2.2], ["Hf", -6.65, -11.17, -4.47], ["Hf", -4.32, -8.85, -4.44], ["Hf", 0.01, -4.49, -4.4], ["Hf", -4.27, -11.15, -2.27], ["Hf", -2.2, -8.9, -2.22], ["Hf", -0.02, -6.71, -2.26], ["Hf", 2.17, -4.48, -2.25], ["Hf", -4.36, -13.32, 0.01], ["Hf", -2.18, -11.13, 0.02], ["Hf", 0.02, -8.83, 0.05], ["Hf", 2.26, -6.73, 0.15], ["Hf", -4.38, -15.56, 2.24], ["Hf", -2.15, -13.38, 2.24], ["Hf", 0.0, -11.18, 2.13], ["Hf", 2.24, -9.0, 2.32], ["Hf", 4.41, -6.67, 2.31], ["Hf", -2.13, -15.6, 4.4], ["Hf", 4.46, -9.02, 4.38], ["Hf", -4.4, -6.63, -2.18], ["Hf", -2.18, -4.47, -2.15], ["Hf", -4.39, -8.85, 0.05], ["Hf", -2.2, -6.63, 0.11], ["Hf", -0.04, -4.42, 0.07], ["Hf", -4.43, -11.1, 2.31], ["Hf", -2.2, -8.86, 2.28], ["Hf", 0.12, -6.62, 2.29], ["Hf", -4.32, -13.34, 4.43], ["Hf", -2.15, -11.11, 4.45], ["Hf", 0.03, -8.77, 4.41], ["Hf", -4.42, -4.39, 0.1], ["Hf", -2.2, -2.22, 0.02], ["Hf", -10.86, -6.7, 0.06], ["Hf", -6.58, -8.83, 2.38]]}, "notes_on_the_results": {"doubts": ["In the relaxation up to 14% of a cell's atoms on sites moved by over 0.6 Å, so the lattice has partly rebuilt itself, and the name says only how it began.", "A relaxation stopped early, with forces of up to 0.28 eV/Å and pressures of up to 0.1 GPa."]}, "run_times": ["relaxations with the learned potential PET-MAD, and not DFT, 4 runs (208 atoms): 17 to 177 s each on 4 vCPUs (AMD EPYC, Intel Xeon).", "PBEsol relaxation, in VASP, 11 runs (208 atoms): 1,002 to 5,869 s each on 32 vCPUs (AMD EPYC, Intel Xeon).", "r²SCAN single point with optical matrix elements, in VASP, 6 runs (208 atoms): 1,180 to 2,294 s each on 32 vCPUs (AMD EPYC, Intel Xeon).", "PBEsol single point with optical matrix elements, in VASP, 6 runs (208 atoms): 1,184 to 1,761 s each on 32 vCPUs (AMD EPYC, Intel Xeon).", "LDA single point with optical matrix elements, in VASP, 6 runs (208 atoms): 1,106 to 2,125 s each on 32 vCPUs (AMD EPYC)."]}